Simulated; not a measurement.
{"formula": "Nb2Ru3Sn", "space_group": "Cmmm", "property": "electric field gradients and quadrupole couplings", "method": {"name": "r²SCAN", "program": "dft", "known_error": "In our tests on 74 crystals, 83 quadrupole couplings of various elements lay typically 10% from the measured ones, and within 25% four times in five, though small ones can be far off."}, "notes": ["The gradients are for atoms at rest. Vzz is the tensor's principal value of largest size. A coupling is the size of eQVzz/h, for the isotope's tabulated quadrupole moment Q (Stone, IAEA, INDC(NDS)-0833, 2021). A site's number counts its element's sites in the structure's order.", "Spin–orbit coupling is left out, which can move the gradients at and beside Sn. In our tests it moved some heavy elements' by next to nothing, and Bi's in Bi₂Se₃ by over half."], "caution": "Some of these results are doubtful; see the notes after them.", "structure": {"cell": {"a": 4.359, "b": 13.069, "c": 3.369}, "sites": [["Nb", "4i", 0, 0.3321, 0], ["Ru", "2c", 0.5, 0, 0.5], ["Ru", "4j", 0, 0.1696, 0.5], ["Sn", "2a", 0, 0, 0]], "relaxed_in": "r²SCAN", "starting_structure": "a calculated one from the Alexandria database"}, "values": {"sites": {"Nb": {"Vzz_1e21_V_per_m2": -1.59, "asymmetry": 0.76, "Vzz_axis": "along c", "isotope": "93Nb", "quadrupole_coupling_size_MHz": 12.3, "highest_NQR_line_MHz": 1.95}, "Ru1": {"Vzz_1e21_V_per_m2": 3.53, "asymmetry": 0.51, "isotope": "101Ru", "quadrupole_coupling_size_MHz": 39.3, "highest_NQR_line_MHz": 11.3}, "Ru2": {"Vzz_1e21_V_per_m2": 3.09, "asymmetry": 0.14, "isotope": "101Ru", "quadrupole_coupling_size_MHz": 34.4, "highest_NQR_line_MHz": 10.3}, "Sn": {"Vzz_1e21_V_per_m2": 7.0, "asymmetry": 0.51}}}, "ground_state": {"method": "r²SCAN", "program": "dft", "energy_above_hull_meV_per_atom": 116, "magnetic_order": "none"}, "notes_on_the_results": {"notes": ["By Löwdin's projections, Nb's d orbitals hold 4.09 electrons, and dxy + dx²−y² − (dxz + dyz)/2 − dz² is +0.01, with z along the axis of Vzz. These counts move charge from anions to cations, so they compare only between sites with like neighbours, and to about 0.03 electron. A positive imbalance makes Vzz more positive, but uneven p orbitals, which aren't counted, often outweigh it.", "At Ru1, Ru2 and Sn, a coarser mesh of k-points may change the gradient by up to a quarter, or by 0.04 × 10²¹ V/m² where it is small."]}, "run_times": {"this_property": ["r²SCAN single point with electric field gradients (6 atoms, 4,200 k-points): 17 s on 16 vCPUs (AMD EPYC).", "r²SCAN single point with electric field gradients (6 atoms, 1,920 k-points): 32 s on 4 vCPUs (AMD EPYC).", "r²SCAN single point (6 atoms, 972 k-points): 12 s on 4 vCPUs (AMD EPYC).", "Together these used 7.5 vCPU-minutes."]}}